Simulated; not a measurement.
{"formula": "CsAuSiS3", "space_group": "C2/m", "property": "refractive index and optical absorption", "method": {"name": "r²SCAN+rVV10 by independent particles, moved to HSE06's gap, without excitons, local fields, phonons or spin–orbit coupling", "program": "dft", "known_error": "In our tests on 54 crystals with direct gaps over 1.2 eV, it missed the refractive index measured below the gap by 3% on average, while Abbe numbers were about a quarter too high, and absorption near the edge was often only half the measured."}, "notes": ["If p, d or f levels of Au form a band edge, spin–orbit coupling mixes them, which can brighten a weak or forbidden transition, though not one that parity forbids, and can shrink the spread between polarisations.", "The onsets share the error of HSE06's gap. In our tests on 150 semiconductors to which it gave 1 to 4 eV, HSE06 missed the measured gap by 0.3 eV on average, and was up to about 1 eV too narrow in ionic ones.", "Coordinates of k are in the reciprocal axes of the conventional cell.", "The remaining notes are on the crystal's structure and ground state.", "The gap in r²SCAN+rVV10 is typically 20 to 30% too narrow, by our tests."], "caution": "Some of these results are doubtful; see the notes after them.", "values": {"refractive_index_at_long_wavelengths": 2.13, "electronic_permittivity": 4.53, "refractive_index_at_589_nm": 2.21, "refractive_index_at_589_nm_by_polarisation": {"along a": 2.07, "along b": 2.21, "perpendicular to the ab plane": 2.35}, "birefringence_at_long_wavelengths": 0.239, "birefringence_at_589_nm": 0.276, "abbe_number": 18, "onset_of_direct_absorption_at_1_per_μm_eV": 3.58, "onset_above_band_gap_eV": 0.73, "onset_of_direct_absorption_at_10_per_μm_eV": 4.17, "direct_absorption_at_589_nm_per_μm": 0, "efficiency_of_an_ideal_solar_cell_0.5_μm_thick_by_direct_absorption_percent": 1.0}, "structure": {"cell": {"a": 12.875, "b": 7.178, "c": 7.936, "beta": 113.75}, "sites": [["Cs", "4i", 0.1606, 0, 0.7528], ["Au", "4g", 0, 0.258, 0], ["Si", "4i", 0.4382, 0, 0.6144], ["S", "4i", 0.3807, 0, 0.3162], ["S", "8j", 0.1145, 0.248, 0.3096]], "relaxed_in": "r²SCAN+rVV10", "starting_structure": "a calculated one from the Alexandria database"}, "ground_state": {"method": "r²SCAN+rVV10", "program": "dft", "energy_above_hull_meV_per_atom": 0, "magnetic_order": "none"}, "notes_on_the_results": {"notes": ["Every transition is moved up by 0.65 eV, which makes the least direct gap 3.20 eV, as in HSE06. The band gap in HSE06 is 2.85 eV, and without phonons nothing is absorbed between the two.", "The transition across r²SCAN+rVV10's least direct gap, at a point near k = (0.11, 0, −0.38), is weak: its Kane energy 2|p|²/m is 0.03 eV, as a mean over polarisations. The first transition at that point whose mean Kane energy is 1 eV or more lies 0.49 eV higher.", "Direct absorption that is under 1 per μm, but can still matter in a thick piece, begins at the least direct gap of 3.20 eV.", "Some polarisation reaches 1 per μm at 3.56 eV, and at 3.99 eV all of them do, a spread of 0.42 eV. The first polarisation lies along b and the last at 8° from a, 90° apart.", "Up to 10 eV, the mean ε₂, smoothed by 0.1 eV, has peaks of 5.9 at 6.4 eV and 6.0 at 8.3 eV.", "Sunlight (AM1.5G) offers 2.7 mA/cm² above the band gap of 2.85 eV, of which a film 500 nm thick on a mirror, with no reflection at its front, absorbs 0.4 by direct transitions. With only the radiative loss of a perfect absorber with that gap, a film's efficiency would be 1.0%. With so indirect a gap a real film also absorbs with a phonon's help, as silicon does, and could be far more efficient.", "Spin–orbit coupling, which is left out, narrows the least direct gap by 0.08 eV, and may move the onsets by as much."]}, "run_times": {"this_property": ["HSE06 single point with band energies (12 atoms, 30 k-points, bands at 4 k-points): 18 s on 16 vCPUs (AMD EPYC).", "r²SCAN+rVV10 single point with independent-particle optics (12 atoms, 48 k-points, 110 bands, k·p interpolation between the k-points): 60 s on 4 vCPUs (Intel Xeon).", "r²SCAN+rVV10 single point with independent-particle optics (12 atoms, 48 k-points, 1 k-point for the optics, 26 empty bands): 32 s on 4 vCPUs (Intel Xeon).", "Together these used 11 vCPU-minutes."]}}